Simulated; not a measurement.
{"formula": "RbF", "space_group": "Pm-3m", "property": "band gap under pressure", "method": {"name": "r²SCAN, from cells of slightly less and more volume with the shape and atoms relaxed, at 0 K", "program": "dft", "known_error": "In our tests of r²SCAN on nine mostly stiff crystals without moments, the gap's dE/d ln V was on average 1.0 eV from the measured one and its dE/dP 7 meV per GPa, though a soft crystal's error per GPa can be many times that."}, "notes": ["The remaining notes are on the crystal's structure and ground state.", "A real form can lie above another if it is made at high pressure or temperature. DFT can also misrank two forms, as r²SCAN puts rutile above anatase, and hcp Co above bcc.", "The gap of a halide in r²SCAN is typically 25 to 35% too narrow, by our tests."], "values": {"gap_slope_with_pressure_meV_per_GPa": 200, "gap_slope_with_log_volume_eV": -7.44, "least_direct_gap_slope_with_log_volume_eV": -7.44, "hydrostatic_bulk_modulus_GPa": 37.2}, "measured": ["Measured on RbF (Fm-3m): bulk modulus 27.3 GPa (298 K).", "Measured on RbF (Fm-3m): bulk modulus 28 GPa (adiabatic).", "Measured on RbF (Fm-3m): bulk modulus 26.2 GPa."], "structure": {"cell": {"a": 3.376}, "sites": [["Rb", "1a", 0, 0, 0], ["F", "1b", 0.5, 0.5, 0.5]], "relaxed_in": "r²SCAN", "starting_structure": "a calculated one from the Materials Project"}, "ground_state": {"method": "r²SCAN", "program": "dft", "energy_above_hull_meV_per_atom": 52, "band_gap_eV": 7.27, "magnetic_order": "none"}, "notes_on_the_results": {"notes": ["With 2% less and more volume (steps of 0.02 in ln V), and the shape and atoms relaxed, the pressure changes by +0.78 and −0.71 GPa, which is a bulk modulus of 37.2 GPa.", "The r²SCAN gap changes by +151 meV when squeezed and by −147 meV when stretched, so dE/d ln V is −7.44 eV and dE/dP is 199.7 meV per GPa.", "The gap stays direct, so the least direct gap has nearly the same slope.", "The remaining notes are on the crystal's structure and ground state.", "The crystal lies 52 meV per atom above another structure of this formula, a measured one (COD 9008708) in space group Fm-3m."]}, "run_times": {"this_property": ["r²SCAN relaxation in a fixed cell, 3 runs (2 atoms, 11×11×11 k-mesh, 1 step): 3 to 4 s each on 4 vCPUs (AMD EPYC), summing to 10 s.", "r²SCAN single point with band energies, 3 runs (2 atoms, 256 k-points, bands at 36 k-points): 4 s each on 4 vCPUs (Intel Xeon), summing to 12 s.", "Together these used 88 vCPU-seconds."]}}